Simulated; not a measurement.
{"film": "amorphous In–Ga oxide (In:Ga = 3:1)", "defect": "one added H", "method": "Plane-wave PAW DFT in VASP 6.6.1, with the potentials In_d, Ga_d_GW, Zn, O and H, at 450 eV, in a periodic amorphous cell of about 72 metal atoms, made self-consistent at the one k-point (¼, ¼, ¼). Each run begins with a rough one in PBEsol, which in a charged cell gives a BRMIX warning, as it starts from neutral atoms. Every run is a single point at a structure that r²SCAN relaxed in our DFT code, in a cell that a learned potential had quenched. A defect's structure is a minimum from a search about one site. It needn't be the lowest there, nor its charge the stable one. The cell has one defect for about 100 O, and a uniform background cancels any charge. Its O are matched to the perfect film's by the least movement, which also names any vacant site, and a distance from the defect is from the nearest of that site and its H. r²SCAN and LAK are meta-GGAs, and HSE06 is a screened hybrid. A shift is a core electron's binding energy, as XPS sees it, less its element's mean in the perfect cell. An initial-state shift has no hole, and is that of the depth of r²SCAN's 1s level, for the metals too. A shift with the hole comes from the cost in total energy of taking an electron from one atom's O 1s, In 3d, Ga 2p or Zn 2p shell and out of the cell, while the valence electrons relax, without spin, and the atoms and the other core electrons are held. That cost less the 1s level's depth is set against its mean over eight O, or two atoms of that metal, drawn at random from the perfect cell, and the difference is added to the initial-state shift. A defect's cell is aligned with the perfect one on the levels of the half of the atoms that lie furthest from the defect. The atoms described are any hydroxyl's O, the nearest metal to any H on metal and, where electrons are trapped, the nearby metal or pair of metals whose spheres gain most s electrons in r²SCAN. Beside an H, those must also match the metals that hold the electrons in our DFT code. If that leaves no O or no metal, the most changed one is added, which is that within 4 Å whose 1s level the defect moves most, up or down. In, Ga and Zn count as bonded to O within 2.65, 2.35 and 2.5 Å, and to H within 2.45, 2.2 and 2.25, and H to O within 1.3.", "film's_making": "The film is modelled by 8 cubic, periodic and stoichiometric cells of 180 atoms, with no surface and no hydrogen of their own. A learned potential cooled each from a melt, at 10 K/ps from 1,900 to 700 K, at no pressure. r²SCAN relaxed the cells to zero pressure, though a cube keeps a shear stress of about 1 GPa, and aged them: it put a vacancy (neutral, and +2) or a proton at each O, or a hydride beside each metal atom, relaxed, undid that and relaxed again, and kept any form that was over 0.04 eV lower with no O–O or metal–metal bond. A wider search can still find lower ones. A sputtered or ALD film isn't made so, and its structure may differ.", "known_errors": "An initial-state shift can have the wrong sign beside a defect: in our first 450 or so defects, r²SCAN's hole added 0.4 to 1.0 eV at a hydroxyl, and took 0.3 to 1.0 eV from a metal with trapped electrons, 0.2 ± 0.1 from a hydride's metal and 0.1 ± 0.2 from an O beside a vacancy. Beside a charged defect that was alone, with no free carriers, the shifts would be roughly 0.2 eV higher for each positive charge and lower for each negative one, which can be 100% of them, and that isn't added. The few drawn atoms leave the zero of the shifts with a hole unsure by about 0.04 eV, or 8% of a shift of 0.5 eV. In five defects' cells, a cutoff of 600 eV or four k-points moved r²SCAN's shifts by at most 0.01 eV, or 2% of their mean size. Between gases, such shifts were within about 5% of those of PySCF with all electrons, though each metal had only two or three gases. No larger cell was tried, and no second code has repeated a film.", "lab_check": "Against hydroxyls' measured O 1s shifts in eight crystalline hydroxides and oxyhydroxides, r²SCAN's were 14% (0.16 eV) off on average, mostly too small, which passes our bar of 25%. LAK's and HSE06's were 12% off. In amorphous InGaZnO₄, ZnGa₂O₄ and ZnAl₂O₄, seven separations of O 1s from a metal's line, less the same in that metal's own oxide, were 92% (0.23 eV) off in r²SCAN, which misses that bar, though the sources themselves scatter by 0.1 to 0.3 eV. The shifts of metal–metal bonds in GaSe and InSe had the right sign and were 33% too small, but are too few for a test. No shift at a vacancy or a hydride was checked.", "series": "XPS shifts: added H atoms in amorphous In–Ga oxide (In:Ga = 3:1)", "cell": {"name": "cell 5, site 174", "atoms_with_no_defect": "In54 Ga18 O108", "side_Å": 13.21, "film's_density_g/cm³": 6.51}, "charge": "−1", "hydrogen_is": "a hydroxyl", "atoms_within_4_Å_of_the_defect_or_described_below,_by_their_numbers_in_this_cell,_xyz_in_Å": "H 180: 0.00 0.00 0.00; O 105: 0.33 -0.91 -0.18; O 119: -0.58 1.29 0.68; Ga 65: 0.12 -2.40 1.13; Ga 63: 0.80 1.92 1.76; In 43: 2.04 -1.21 -1.41; In 9: -2.08 0.30 1.80; O 128: -1.15 -1.52 2.26; O 129: -1.74 -1.30 -2.36; Ga 61: -2.33 -2.05 -0.83; O 99: -3.18 -0.70 0.15; In 13: -1.81 2.67 -0.54; O 126: 2.06 2.55 0.61; O 96: 1.52 -1.73 2.50; O 176: -0.46 2.61 -2.16; O 72: 1.50 -3.09 0.07; O 174: -1.16 -3.26 -0.14; O 86: 3.46 -0.79 0.03; O 98: 1.22 0.93 3.25; Ga 60: 3.08 -0.93 1.78; In 33: 1.19 3.37 -1.15; O 103: -3.12 1.44 -1.80; In 26: 2.49 0.90 -3.37", "about_this_form": ["Its H is bonded as at charge +1, and metals nearby trap the two further electrons. Except in Ga-rich films with no In, such forms nearly always lie over their site's form at +1 in HSE06, even with the Fermi level at the conduction edge.", "The film doesn't go back once this defect is undone, so its changes include a lasting rearrangement."], "atoms": [{"line": "O 1s of atom 105", "is": "a hydroxyl's O", "neighbours_(and_how_many_O_each_metal_has)": "Ga at 1.99 Å (6 O), In at 2.13 Å (4 O); H at 0.987 Å", "from_the_defect_Å": 0.99, "in_the_perfect_film": "In at 2.00 Å (5 O), In at 2.08 Å (6 O), In at 2.22 Å (6 O)", "moved_from_there_Å": 2.83, "initial-state_shift_in_r²SCAN_eV": -0.35, "of_which_the_change_from_the_perfect_film_eV": 0.09, "shift_with_the_hole_eV": {"r²SCAN": 0.31, "LAK": 0.4, "HSE06": 0.27}}, {"line": "In 3d of atom 26", "is": "a metal with a share of the trapped electrons", "neighbours": "O at 2.14, 2.31, 2.31 and 2.45 Å; nearest metal In at 2.91 Å", "from_the_defect_Å": 4.28, "in_the_perfect_film": "O at 2.00, 2.07, 2.20, 2.21 and 2.25 Å; nearest metal Ga at 3.16 Å", "moved_from_there_Å": 0.37, "s_electrons_gained_in_r²SCAN": 0.16, "initial-state_shift_in_r²SCAN_eV": 0.38, "of_which_the_change_from_the_perfect_film_eV": 0.3, "shift_with_the_hole_eV": {"r²SCAN": -0.14, "LAK": -0.15, "HSE06": -0.17}}, {"line": "In 3d of atom 43", "is": "a metal with a share of the trapped electrons", "neighbours": "O at 2.07, 2.13, 2.15 and 2.45 Å; nearest metal In at 2.91 Å", "from_the_defect_Å": 2.76, "in_the_perfect_film": "O at 2.07, 2.08, 2.17, 2.22, 2.33 and 2.43 Å; nearest metal In at 3.15 Å", "moved_from_there_Å": 0.72, "s_electrons_gained_in_r²SCAN": 0.07, "initial-state_shift_in_r²SCAN_eV": 0.14, "of_which_the_change_from_the_perfect_film_eV": 0.3, "shift_with_the_hole_eV": {"r²SCAN": -0.27, "LAK": -0.33, "HSE06": -0.3}}], "other_atoms_within_4_Å": {"columns": "the atom (and its neighbours), its distance from the defect in Å, its initial-state shift in r²SCAN, and the change in that from the perfect film, in eV", "rows": ["O 119 (In2Ga) 1.56 0.35 0.30", "Ga 65 (6 O, was 5 O) 2.66 -0.28 -0.48", "Ga 63 (4 O) 2.73 0.08 0.21", "In 9 (6 O) 2.76 0.12 0.14", "O 128 (In3Ga) 2.96 -0.09 -0.12", "O 129 (In2Ga) 3.21 -0.14 0.11", "Ga 61 (4 O) 3.21 -0.04 -0.01", "O 99 (InGa2) 3.26 0.55 0.12", "In 13 (6 O) 3.27 0.10 0.06", "O 126 (In2Ga) 3.34 0.20 0.20", "O 96 (In2Ga2) 3.40 0.30 -0.09", "O 176 (In3) 3.42 -0.16 0.20", "O 72 (In3Ga) 3.44 -0.52 -0.52", "O 174 (In2Ga2) 3.46 -0.07 -0.18", "O 86 (In2Ga) 3.54 -0.45 0.10", "O 98 (In2Ga) 3.60 0.01 0.10", "Ga 60 (4 O) 3.68 0.06 -0.01", "In 33 (5 O) 3.75 -0.11 0.13", "O 103 (In3Ga) 3.88 0.79 0.06"]}, "initial-state_shifts_in_r²SCAN_of_the_cell's_107_O_other_than_a_hydroxyl's": {"mean_change_from_the_perfect_film_of_the_12_within_4_Å_eV": 0.02, "greatest_eV": {"here": 0.79, "at_the_same_sites_in_the_perfect_film": 0.96}, "number_over_+0.8_eV": {"here": 0, "at_the_same_sites_in_the_perfect_film": 1}}, "rough_addition_to_the_shifts_beside_the_defect_if_it_were_alone,_with_no_background_or_free_carriers,_as_a_point_charge_in_the_film's_calculated_static_permittivity_eV": -0.17, "mean_seconds_for_one_hole_on_16_vCPUs,_with_the_last_two_starting_from_r²SCAN's_orbitals": {"the start in PBEsol": 263, "r²SCAN": 401, "LAK": 698, "HSE06": 2490}, "run_times": ["r²SCAN ground state, with core levels and field gradients, in VASP, 2 runs (180 to 181 atoms): 562 to 655 s each on 16 vCPUs (AMD EPYC, Intel Xeon).", "single points with a core hole in r²SCAN, then LAK, then HSE06, in VASP, 3 runs (181 atoms): 3,311 to 4,482 s each on 16 vCPUs (AMD EPYC, Intel Xeon).", "LAK ground state, with core levels and field gradients, in VASP (181 atoms): 1,343 s on 16 vCPUs (AMD EPYC).", "HSE06 ground state, with core levels and field gradients, in VASP (181 atoms): 3,042 s on 16 vCPUs (AMD EPYC)."]}